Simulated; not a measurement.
{"formula": "Pt3IrS8", "space_group": "R-3m", "property": "orbital make-up of the electronic states", "method": {"name": "r²SCAN+rVV10, with Löwdin's projections of the states", "program": "our DFT code", "known_error": "In our tests on 61 crystals, our DFT code and VASP agreed within 0.05 eV on a centre and 1 point on a share nine times in ten, but another choice of orbitals often changes a share by 10 to 60% of itself, and typically moves a centre by 0.1 eV, or by 0.3 for an early metal's d and 0.7 for a metal's p."}, "notes": ["Our DFT code projects the states on free atoms' orbitals, made orthogonal by Löwdin's method, and our own script averages over energy, so counts and shares are approximate.", "A shell's centre is the mean energy of the middle 80% of its filled states, over all its element's atoms, and its marks are the means around their 10% and 90% points. Its count includes its share of the bonds, so a formally empty shell has one too.", "Energies are from the Fermi level, and states are counted down to −12 eV, or −17 for S 3p. A shell may have gaps between its marks, so its centre is a mean and needn't be a level. Weight in a distant band can pull a mark far out, and the centre too.", "Densities of states are of both spins, and are converged to about 5%, except beside narrow peaks and in dips. Those at the Fermi level are averaged over about 0.1 eV, so beside a steep edge they take in its tail.", "The rest of the states lies in shells that aren't named, such as most elements' outer s, or in no orbital, as between the atoms. Most metals' empty p shells aren't projected on, so their neighbours' counts and shares take in part of that weight.", "These states are calculated without spin–orbit coupling, which would split Ir 5d and Pt 5d."], "structure": {"cell": {"a": 7.054, "c": 16.058}, "sites": [["Pt", "9d", 0.5, 0, 0.5], ["Ir", "3b", 0, 0, 0.5], ["S", "6c", 0, 0, 0.2433], ["S", "18h", 0.1652, 0.8348, 0.577]], "relaxed_in": "r²SCAN+rVV10", "starting_structure": "a calculated one from the Alexandria database"}, "values": {"filled_shells": {"Pt 5d": {"electrons_per_atom": 8.2, "centre_eV": -4.11, "lower_mark_eV": -6.3, "upper_mark_eV": -1.6}, "Ir 5d": {"electrons_per_atom": 7.4, "centre_eV": -2.83, "lower_mark_eV": -5.8, "upper_mark_eV": -0.4}, "S 3p": {"electrons_per_atom": 4.4, "centre_eV": -3.5, "lower_mark_eV": -6.4, "upper_mark_eV": -0.8}}, "states_at_the_fermi_level_per_eV_per_atom": 0.43, "mean_states_per_eV_per_atom_in_ranges_from_the_fermi_level": {"−1.5 to 0 eV": 0.79, "−0.3 to 0 eV": 0.47, "0 to 0.3 eV": 0.28, "0 to 1.5 eV": 0.13}, "shares_at_the_fermi_level_percent": {"S 3p": 69, "Ir 5d": 21, "Pt 5d": 7, "the rest": 3}, "states_at_the_fermi_level_per_eV_per_atom_of_its_element": {"Pt 5d": 0.12, "Ir 5d": 1.06, "S 3p": 0.44}}, "ground_state": {"method": "r²SCAN+rVV10", "program": "our DFT code", "energy_above_hull_meV_per_atom": 63, "magnetic_order": "none"}, "notes_on_the_results": {"notes": ["Within 1.5 eV of the Fermi level the density of states, per eV and atom and averaged over about 0.1 eV, is highest (1.13) at −1.25 eV. Unaveraged, it is under 0.002, as in a gap or a very light band, from about +0.28 to +0.93 eV.", "The remaining notes are on the crystal's structure and ground state.", "The ground state's Fermi level lies about 0.3 eV below a gap of about 0.7 eV, with 1 hole between them for every 12 atoms."]}, "run_times": {"this_property": ["Our DFT code, r²SCAN+rVV10 single point with density of states (12 atoms, 6×6×6 k-mesh, 12×12×12 k-mesh for the density of states): 20 s on 16 vCPUs (AMD EPYC)."]}}